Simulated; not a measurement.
{"formula": "Mg4InSn4", "space_group": "I4/m", "property": "electric field gradients and quadrupole couplings", "method": {"name": "r²SCAN", "program": "dft", "known_error": "In our tests on 74 crystals, 83 quadrupole couplings of various elements lay typically 10% from the measured ones, and within 25% four times in five, though small ones can be far off."}, "notes": ["Spin–orbit coupling is left out, which can move the gradients at and beside In and Sn. In our tests it moved some heavy elements' by next to nothing, and Bi's in Bi₂Se₃ by over half.", "The remaining notes are on the crystal's structure and ground state.", "r²SCAN puts grey tin, the reference for Sn, about 0.1 eV per atom too far below white tin, the metal (against the real difference in Mehl et al., arXiv:2010.07168). So a metal's formation energy can be about 0.1 eV too high for each Sn atom, as our fit to measured intermetallics also finds, with a wide scatter. That changes its energy above the hull only where elemental Sn is a competing phase."], "caution": "Some of these results are doubtful; see the notes after them.", "values": {"sites": null}, "structure": {"cell": {"a": 11.167, "c": 3.491}, "sites": [["Mg", "8h", 0.3149, 0.361, 0], ["In", "2a", 0, 0, 0], ["Sn", "8h", 0.0464, 0.3192, 0]], "relaxed_in": "r²SCAN", "starting_structure": "a calculated one from the Alexandria database"}, "ground_state": {"method": "r²SCAN", "program": "dft", "energy_above_hull_meV_per_atom": 167, "magnetic_order": "none"}, "notes_on_the_results": {"notes": ["The gradients are for atoms at rest. Vzz is the tensor's principal value of largest size, in 10²¹ V/m², and η its asymmetry. C_Q is the size of eQVzz/h, for ¹¹⁵In, which has spin 9/2 and Q = +772 mb (Stone, IAEA, INDC(NDS)-0833, 2021). None is given as a value, since a gradient at In didn't settle.", "The gradient at In didn't settle, since its Vzz of about +0.70 changes by 0.51 on a coarser mesh of k-points.", "Vzz at other sites: Mg −0.26, Sn −12.7.", "At another element's site that isn't called unsure, a coarser mesh of k-points may change the gradient by up to a quarter, or by 0.04 × 10²¹ V/m² where it is small."]}, "run_times": {"this_property": ["r²SCAN single point with electric field gradients, 2 runs (9 atoms): 10 s (1,029 k-points) and 15 s (2,187 k-points) on 16 vCPUs (AMD EPYC)."]}}